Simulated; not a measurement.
{"formula": "Ba3YRu2O9", "space_group": "P6_3/mmc", "property": "infrared spectrum", "method": {"name": "r²SCAN, from the harmonic vibrations at Γ and the Born charges, with those charges from Berry phases, and with the electronic permittivity in HSE06", "program": "dft", "known_error": "In our tests of r²SCAN on 200 measured infrared and Raman lines of 41 crystals, half of the frequencies were within 1.6% and nine in ten within 7%, soft ones worst, but no intensity was compared with a measurement; none of those tests was on a magnet."}, "notes": ["In our tests HSE06's electronic permittivity was 5% below the measured one in MnO, and 7 to 25% below PBEsol+U's in four oxides.", "By symmetry, the optical modes are 5A1g + 6E1g + 8E2g, seen in Raman spectra alone; 6A2u + 8E1u, seen in infrared spectra alone; and A1u + 2A2g + 6B1g + 2B1u + B2g + 6B2u + 7E2u, seen in neither.", "The lines are at their harmonic, transverse frequencies. Stability away from Γ wasn't calculated. Intensities are areas, averaged over directions and for a mole of the formula as it's written. A relative one has the largest as 100, and is null where symmetry forbids the line. Brackets give the direction of the field that is absorbed. Only the main shares of the kinetic energy are given. A line with no motion named may still stretch bonds.", "The remaining notes are on the crystal's structure and ground state.", "r²SCAN can choose the wrong magnetic order, or give one to a crystal that really has none."], "caution": "The crystal's structure or ground state is in some doubt; see the notes after the results.", "values": {"infrared_active_lines": 14, "strongest_line_cm-1": 603, "its_intensity_km_per_mol": 4336, "total_intensity_km_per_mol": 16985, "highest_polar_longitudinal_frequency_cm-1": 738, "lines": [{"frequency_cm-1": 51, "symmetry": "A2g", "relative_intensity": null, "raman_active": false, "kinetic_energy": "O 100%", "motion": "turns Ru₂O₉ groups"}, {"frequency_cm-1": 57, "symmetry": "E2u", "relative_intensity": null, "raman_active": false, "kinetic_energy": "Ba 44%, O 24%, Ru 16%"}, {"frequency_cm-1": 62, "symmetry": "E2g", "relative_intensity": null, "raman_active": true, "kinetic_energy": "Ba 80%"}, {"frequency_cm-1": 65, "symmetry": "B1g", "relative_intensity": null, "raman_active": false, "kinetic_energy": "Ba 98%"}, {"frequency_cm-1": 73, "symmetry": "E1g", "relative_intensity": null, "raman_active": true, "kinetic_energy": "O 57%, Ba 26%, Ru 17%", "motion": "turns Ru₂O₉ groups"}, {"frequency_cm-1": 73, "symmetry": "A2u (∥ c)", "relative_intensity": 5, "raman_active": false, "kinetic_energy": "Ba 73%"}, {"frequency_cm-1": 81, "symmetry": "A1g", "relative_intensity": null, "raman_active": true, "kinetic_energy": "Ba 99%"}, {"frequency_cm-1": 87, "symmetry": "B2u", "relative_intensity": null, "raman_active": false, "kinetic_energy": "Ba 99%"}, {"frequency_cm-1": 93, "symmetry": "E1u (⊥ c)", "relative_intensity": 1, "raman_active": false, "kinetic_energy": "Ba 93%"}, {"frequency_cm-1": 101, "symmetry": "E1g", "relative_intensity": null, "raman_active": true, "kinetic_energy": "Ba 73%, O 23%"}, {"frequency_cm-1": 102, "symmetry": "E2g", "relative_intensity": null, "raman_active": true, "kinetic_energy": "Ba 99%"}, {"frequency_cm-1": 105, "symmetry": "E2u", "relative_intensity": null, "raman_active": false, "kinetic_energy": "Ba 54%, O 30%"}, {"frequency_cm-1": 108, "symmetry": "B1g", "relative_intensity": null, "raman_active": false, "kinetic_energy": "Ba 100%"}, {"frequency_cm-1": 108, "symmetry": "A2u (∥ c)", "relative_intensity": 4, "raman_active": false, "kinetic_energy": "Ba 73%, Ru 17%"}, {"frequency_cm-1": 112, "symmetry": "E1u (⊥ c)", "relative_intensity": 22, "raman_active": false, "kinetic_energy": "Ba 56%, O 21%, Ru 18%"}, {"frequency_cm-1": 114, "symmetry": "B1u", "relative_intensity": null, "raman_active": false, "kinetic_energy": "O 100%", "motion": "turns Ru₂O₉ groups"}, {"frequency_cm-1": 126, "symmetry": "E2g", "relative_intensity": null, "raman_active": true, "kinetic_energy": "O 59%, Ru 22%, Ba 19%"}, {"frequency_cm-1": 141, "symmetry": "B2g", "relative_intensity": null, "raman_active": false, "kinetic_energy": "O 100%", "motion": "bends Ru₂O₉ groups"}, {"frequency_cm-1": 149, "symmetry": "B1g", "relative_intensity": null, "raman_active": false, "kinetic_energy": "Ru 73%, O 25%", "motion": "shifts Ru₂O₉ groups"}, {"frequency_cm-1": 167, "symmetry": "E2g", "relative_intensity": null, "raman_active": true, "kinetic_energy": "O 75%, Ru 24%", "motion": "bends Ru₂O₉ groups"}, {"frequency_cm-1": 184, "symmetry": "B2u", "relative_intensity": null, "raman_active": false, "kinetic_energy": "Y 66%, O 20%"}, {"frequency_cm-1": 187, "symmetry": "E1u (⊥ c)", "relative_intensity": 4, "raman_active": false, "kinetic_energy": "O 89%", "motion": "bends Ru₂O₉ groups"}, {"frequency_cm-1": 188, "symmetry": "A1u", "relative_intensity": null, "raman_active": false, "kinetic_energy": "O 100%", "motion": "bends Ru₂O₉ groups"}, {"frequency_cm-1": 220, "symmetry": "E2u", "relative_intensity": null, "raman_active": false, "kinetic_energy": "Y 65%, O 32%"}, {"frequency_cm-1": 231, "symmetry": "E1u (⊥ c)", "relative_intensity": 33, "raman_active": false, "kinetic_energy": "Y 70%, O 25%"}, {"frequency_cm-1": 232, "symmetry": "A2u (∥ c)", "relative_intensity": 25, "raman_active": false, "kinetic_energy": "Y 80%"}, {"frequency_cm-1": 238, "symmetry": "A2g", "relative_intensity": null, "raman_active": false, "kinetic_energy": "O 100%", "motion": "bends Ru₂O₉ groups"}, {"frequency_cm-1": 249, "symmetry": "B1u", "relative_intensity": null, "raman_active": false, "kinetic_energy": "O 100%", "motion": "bends Ru₂O₉ groups"}, {"frequency_cm-1": 256, "symmetry": "E1g", "relative_intensity": null, "raman_active": true, "kinetic_energy": "Ru 65%, O 35%", "motion": "bends Ru₂O₉ groups"}, {"frequency_cm-1": 257, "symmetry": "E2u", "relative_intensity": null, "raman_active": false, "kinetic_energy": "O 83%", "motion": "bends Ru₂O₉ groups"}, {"frequency_cm-1": 281, "symmetry": "E1u (⊥ c)", "relative_intensity": 10, "raman_active": false, "kinetic_energy": "O 86%", "motion": "bends Ru₂O₉ groups"}, {"frequency_cm-1": 286, "symmetry": "A1g", "relative_intensity": null, "raman_active": true, "kinetic_energy": "Ru 54%, O 46%", "motion": "bends Ru₂O₉ groups"}, {"frequency_cm-1": 289, "symmetry": "E2u", "relative_intensity": null, "raman_active": false, "kinetic_energy": "Ru 55%, O 36%", "motion": "bends Ru₂O₉ groups"}, {"frequency_cm-1": 317, "symmetry": "B2u", "relative_intensity": null, "raman_active": false, "kinetic_energy": "Ru 41%, Y 32%, O 27%", "motion": "bends Ru₂O₉ groups"}, {"frequency_cm-1": 319, "symmetry": "E2g", "relative_intensity": null, "raman_active": true, "kinetic_energy": "O 88%", "motion": "bends Ru₂O₉ groups"}, {"frequency_cm-1": 325, "symmetry": "A2u (∥ c)", "relative_intensity": 23, "raman_active": false, "kinetic_energy": "O 70%, Ru 29%", "motion": "bends Ru₂O₉ groups"}, {"frequency_cm-1": 326, "symmetry": "E1g", "relative_intensity": null, "raman_active": true, "kinetic_energy": "O 90%", "motion": "bends Ru₂O₉ groups"}, {"frequency_cm-1": 349, "symmetry": "E2g", "relative_intensity": null, "raman_active": true, "kinetic_energy": "O 91%", "motion": "bends Ru₂O₉ groups"}, {"frequency_cm-1": 351, "symmetry": "E1u (⊥ c)", "relative_intensity": 6, "raman_active": false, "kinetic_energy": "O 84%", "motion": "bends Ru₂O₉ groups"}, {"frequency_cm-1": 357, "symmetry": "B1g", "relative_intensity": null, "raman_active": false, "kinetic_energy": "O 92%", "motion": "bends Ru₂O₉ groups"}, {"frequency_cm-1": 393, "symmetry": "B2u", "relative_intensity": null, "raman_active": false, "kinetic_energy": "O 69%, Ru 31%", "motion": "bends Ru₂O₉ groups"}, {"frequency_cm-1": 400, "symmetry": "E2u", "relative_intensity": null, "raman_active": false, "kinetic_energy": "O 100%", "motion": "stretches Ru–O antisymmetrically"}, {"frequency_cm-1": 400, "symmetry": "E1g", "relative_intensity": null, "raman_active": true, "kinetic_energy": "O 100%", "motion": "stretches Ru–O antisymmetrically"}, {"frequency_cm-1": 401, "symmetry": "A1g", "relative_intensity": null, "raman_active": true, "kinetic_energy": "O 64%, Ru 36%", "motion": "bends Ru₂O₉ groups"}, {"frequency_cm-1": 464, "symmetry": "A2u (∥ c)", "relative_intensity": 34, "raman_active": false, "kinetic_energy": "O 83%, Ru 16%", "motion": "stretches Ru–O"}, {"frequency_cm-1": 502, "symmetry": "B1g", "relative_intensity": null, "raman_active": false, "kinetic_energy": "O 85%", "motion": "stretches Ru–O"}, {"frequency_cm-1": 520, "symmetry": "E1u (⊥ c)", "relative_intensity": 54, "raman_active": false, "kinetic_energy": "O 82%, Ru 18%", "motion": "stretches Ru–O"}, {"frequency_cm-1": 520, "symmetry": "E2g", "relative_intensity": null, "raman_active": true, "kinetic_energy": "O 83%, Ru 17%", "motion": "stretches Ru–O"}, {"frequency_cm-1": 584, "symmetry": "E2u", "relative_intensity": null, "raman_active": false, "kinetic_energy": "O 95%", "motion": "stretches Ru–O antisymmetrically"}, {"frequency_cm-1": 593, "symmetry": "B2u", "relative_intensity": null, "raman_active": false, "kinetic_energy": "O 91%", "motion": "stretches Ru–O symmetrically"}, {"frequency_cm-1": 594, "symmetry": "E1g", "relative_intensity": null, "raman_active": true, "kinetic_energy": "O 95%", "motion": "stretches Ru–O antisymmetrically"}, {"frequency_cm-1": 594, "symmetry": "A1g", "relative_intensity": null, "raman_active": true, "kinetic_energy": "O 94%", "motion": "stretches Ru–O symmetrically"}, {"frequency_cm-1": 603, "symmetry": "E1u (⊥ c)", "relative_intensity": 100, "raman_active": false, "kinetic_energy": "O 95%", "motion": "stretches Ru–O antisymmetrically"}, {"frequency_cm-1": 612, "symmetry": "E2g", "relative_intensity": null, "raman_active": true, "kinetic_energy": "O 95%", "motion": "stretches Ru–O antisymmetrically"}, {"frequency_cm-1": 634, "symmetry": "A2u (∥ c)", "relative_intensity": 70, "raman_active": false, "kinetic_energy": "O 98%", "motion": "stretches Ru–O symmetrically"}, {"frequency_cm-1": 729, "symmetry": "B2u", "relative_intensity": null, "raman_active": false, "kinetic_energy": "O 93%", "motion": "stretches Ru–O symmetrically"}, {"frequency_cm-1": 785, "symmetry": "B1g", "relative_intensity": null, "raman_active": false, "kinetic_energy": "O 95%", "motion": "stretches Ru–O symmetrically"}, {"frequency_cm-1": 792, "symmetry": "A1g", "relative_intensity": null, "raman_active": true, "kinetic_energy": "O 95%", "motion": "stretches Ru–O symmetrically"}]}, "structure": {"cell": {"a": 5.911, "c": 14.463}, "sites": [["Ba", "2b", 0, 0, 0.25], ["Ba", "4f", "1/3", "2/3", 0.0982], ["Y", "2a", 0, 0, 0], ["Ru", "4f", "1/3", "2/3", 0.6617], ["O", "6h", 0.5111, 0.0222, 0.25], ["O", "12k", 0.1757, 0.3514, 0.5886]], "relaxed_in": "r²SCAN", "starting_structure": "a calculated one from the Materials Project"}, "ground_state": {"method": "r²SCAN", "program": "dft", "energy_above_hull_meV_per_atom": 0, "magnetic_order": "antiferromagnetic"}, "notes_on_the_results": {"notes": ["The Born charges, as means over directions and each element's atoms, are 2.82 for Ba, 5.89 for Y, 4.46 for Ru and −2.58 for O.", "The remaining notes are on the crystal's structure and ground state.", "Without a U, the gap in r²SCAN of a compound with moments on an open d shell can be several times too narrow.", "The ground state leaves out spin–orbit coupling, which is strong on Ru, and can change or remove the moments, and with them the order and any gap."]}, "run_times": {"this_property": ["r²SCAN finite-difference Γ-point phonons with their ground state (30 atoms, 81 k-points, spin-polarised): 22 min on 16 vCPUs (AMD EPYC).", "r²SCAN single point with Berry-phase polarisation, 15 runs (30 atoms, 147 k-points, spin-polarised): 2.5 to 10 min each on 16 vCPUs, summing to 82 min.", "HSE06 single point (30 atoms, 32 k-points, spin-polarised): 2.3 min on 16 vCPUs (AMD EPYC).", "HSE06 DFPT permittivity and Born charges with their ground state (30 atoms, 32 k-points, spin-polarised): 38 min on 32 vCPUs (Intel Xeon).", "Together these used 49 vCPU-hours."]}}